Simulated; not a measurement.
{"formula": "SrCaNiF6", "space_group": "P-31c", "property": "Bader charges", "method": {"name": "r²SCAN+U (U = 2.4 eV on Ni), with Bader's analysis of the density", "program": "our DFT code", "known_error": "In our tests on over 100 crystals, our DFT code's and VASP's mean charges of an element differed by 0.01 e in the median, and by about 0.3 e at most, in perchlorates, where our DFT code's match a calculation with all the electrons."}, "notes": ["A Bader charge is not an oxidation state: in a salt it's usually smaller, and in an alloy it also counts how the atoms share the space.", "Our own script averages the atoms' charges, and gives any maximum of the density on a bond between two like atoms of a non-metal or metalloid to those atoms.", "The remaining notes are on the crystal's structure and ground state.", "In our tests on five chlorides and bromides, the gap in r²SCAN with a U was up to 1.5 eV too narrow. We have tested no fluoride, whose gap may be several eV too narrow.", "r²SCAN+U can choose the wrong magnetic order, or give one to a crystal that really has none."], "caution": "The crystal's structure or ground state is in some doubt; see the notes after the results.", "values": {"mean_charges_e": {"Sr": 1.75, "Ca": 1.67, "Ni": 1.48, "F": -0.82}, "mean_basin_volumes_Å3": {"Sr": 17.8, "Ca": 11.7, "Ni": 8.8, "F": 16.5}}, "structure": {"cell": {"a": 5.57, "c": 10.249}, "sites": [["Sr", "2b", 0, 0, 0], ["Ca", "2c", "1/3", "2/3", 0.25], ["Ni", "2d", "2/3", "1/3", 0.25], ["F", "12i", 0.0311, 0.3689, 0.6397]], "relaxed_in": "r²SCAN+U (U = 2.4 eV on Ni)", "starting_structure": "a calculated one from the Alexandria database"}, "ground_state": {"method": "r²SCAN+U", "program": "our DFT code", "energy_above_hull_meV_per_atom": 71, "magnetic_order": "ferromagnetic", "kind_of_order_is_decided_in_this_method": false}, "notes_on_the_results": {"notes": ["The remaining notes are on the crystal's structure and ground state.", "The magnetic order is undecided, since the lowest states are too close to rank with confidence."]}, "run_times": {"this_property": ["Our DFT code, r²SCAN+U single point with Bader charges (18 atoms, 196 k-points, spin-polarised): 24 s on 16 vCPUs (AMD EPYC)."]}}